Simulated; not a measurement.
{"title": "HF breaking the Si–Ge back bond of (*Ge)₂(*SiH)SiF, with H₂O as the proton's relay, on Si(100)-(2×1), with one H on each dimer atom", "sort": "cleavage of a back bond", "process": "chemical etching, by neutral molecules or atoms in a vacuum, with no ions, light or solvent", "equation": "(*Ge)₂(*SiH)SiF + HF(g) + H₂O(g) → (*Ge)(*SiH)SiF₂ + *GeH + H₂O(g)", "notation": "A star marks an atom that is bound to the rest of the solid, a dot a dangling bond, and (g) one molecule or atom in the gas.", "surface": "Si(100)-(2×1), with one H on each dimer atom. Ge took the place of two of the Si atoms that bind the reacting atom to the solid. On the reacting Si atom, F took the place of H.", "molecules": ["HF, hydrogen fluoride", "H₂O, water"], "series": [{"series": "A molecule breaks one of a surface atom's bonds (the etchant: HF; the surface: Si(100)-(2×1), with one H on each dimer atom; the site: 1; the bond: to *Ge (a back bond); the atom's end groups: F; the atom's bonds to the solid: 3; the atom's replaced neighbours: 2 Ge)", "what_changes": "the proton's relay", "here": "H₂O"}, {"series": "A molecule breaks one of a surface atom's bonds (the etchant: HF; the proton's relay: H₂O; the surface: Si(100)-(2×1), with one H on each dimer atom; the site: 1; the atom's end groups: F; the atom's bonds to the solid: 3; the atom's replaced neighbours: 2 Ge; the kind of bond: one to the solid)", "what_changes": "the bond", "here": "to *Ge (a back bond)"}, {"series": "A molecule breaks one of a surface atom's bonds (the etchant: HF; the proton's relay: H₂O; the surface: Si(100)-(2×1), with one H on each dimer atom; the site: 1; the atom's end groups: F; the atom's bonds to the solid: 3; the kind of bond: one to the solid)", "what_changes": "the atom's replaced neighbours, and where an atom has unlike bonds the one that breaks", "here": "2 Ge, bond to *Ge (a back bond)"}], "method": {"slab": "The slab was cut from the bulk crystal, with 7 atomic layers and an H-capped back. The lowest 2 layers and their H are held. For this record DFT relaxed all but the 32 held atoms of the slab's 80 (Ge₂Si₅₄H₂₃F), in a periodic cell of 10.87 by 10.87 Å at 90° (1.18 nm²) that is 25 Å high.", "dft": "Plane-wave PAW DFT, with a cutoff of 570 eV (around which the plane waves fade out), a 2×2 mesh of k-points shifted from Γ by 0.5 and 0.5 of a step, Gaussian smearing of 0.01 eV and a dipole correction. Each gas is one molecule in a box, at the same cutoff. Structures were converged on r²SCAN+rVV10's own forces, to 0.03 eV/Å unless a doubt says otherwise, by our optimiser, in which a learned potential only chooses the next point. Each energy is then a single point with a search for lower electronic states, magnetic ones included. The values in HSE06-D3(BJ), rev-vdW-DF2, RPBE and ωB97M-V are such single points on r²SCAN+rVV10's structures, and not those methods' own minima or saddles. RPBE has no dispersion term, so can put a state that dispersion binds, as it does a large adsorbed molecule, far too high.", "search": "Paths were searched with the potential PET-MAD (PET-MAD-S 1.6, learned from r²SCAN without spin), with D3(BJ) added. From 2 choices of reacting atoms it relaxed 179 poses with the bonds half made, tried to climb from 26 of them to saddles, and drove the bonds from 16 other starts, and found 28 paths, repeats included. 7 of the lowest paths were then tried in DFT. The record gives one that runs downhill from the gas if there is one, and otherwise the lowest, preferring those without side reactions. Each saddle has a negative curvature in DFT, and was followed down on both sides. A lower path, or another reaction altogether, may exist. Any barrier between the gas and the path's start wasn't searched for in DFT. Beside those counts, a second search from 40 new starts, with another learned potential, offered DFT two further paths. The lowest product was also sought by a second search, from new starts.", "zero_point_terms": "They are harmonic, from the vibrations of 15 atoms at and around the reacting bonds, with all the others held.", "warnings": "The optimiser's points go through the program's interface for dynamics, which can warn of a trajectory's energy whenever the search jumps to an unrelated structure. A real change of electronic state at a given structure shows against its single point, and is then listed as a doubt."}, "known_errors": ["Where 17 saddles from the same search were set against experiments, mostly for small molecules on silicon and metals, r²SCAN+rVV10's energy from the gas was off by 0.38 eV on average (70% of their mean size), and too low in 16. Against seven measured activation energies of eliminations from silanes, halodisilanes and germanes in the gas, r²SCAN+rVV10 with zero-point terms was off by 0.18 eV on average (8%), and missed our mark on the changes between like reactions (0.28 eV off, or about 100% of their mean size). On those molecules ωB97M-V (7%) and CCSD(T) (5%) met our marks. The highest step of one atom's removal didn't predict the measured activation energies of eight whole etches of Si and SiO₂, and missed our mark. Three of those, all by halogens or their atoms, had a stage for which no path to a stable product was found, and the other five were off by 0.8 eV on average (about 80%).", "In a random 44 steps with a whole barrier, a harder search from another seed moved that by a mean 0.04 eV (3%), and lowered no highest saddle by over 0.05 eV, but in two it found only a barrier 0.3 or 0.5 eV (5 or 48%) higher. Of eight with a partial or stray path, it lowered one by 1.05 eV (75% of those barriers' mean). Of 11 with no barrier, it gave a saddle in one. ", "Energies are electronic ones, extrapolated to no smearing, with no zero-point, thermal or entropy terms and no spin–orbit coupling. They hold for this slab and coverage, and the slab's size wasn't varied for this case."], "doubts": ["This is the flat monohydride, whereas a wafer that was last cleaned in HF is rougher and richer in H.", "Some of these results are doubtful; see the notes after them."], "reacting_bonds": {"mechanism_searched": "The reacting Si atom gains F, and the Ge atom from which it parts gains H. The proton goes by way of H₂O, which takes it and gives up one of its own.", "site_and_mechanism": "by a relay", "bonds_to_form": ["Si49–F81", "O83–H82", "Ge41–H84"], "bonds_to_break": ["F81–H82", "O83–H84", "Si49–Ge41"]}, "outcome": "One saddle was found on the path.", "values": [{"quantity": "barrier, for a later part of the step", "definition": "The energy of the saddle less that of the adsorbed complex. The path itself starts 0.81 eV above the latter, and no barrier between those two was calculated.", "eV": {"r²SCAN+rVV10": 1.02, "HSE06-D3(BJ)": 1.18, "rev-vdW-DF2": 1.0, "RPBE": 1.13, "ωB97M-V": 1.25}, "agreement": "The slab's 4 methods with dispersion span 0.25 eV, or 25% of r²SCAN+rVV10's value.", "zero_point_term_to_add_eV": {"r²SCAN+rVV10": -0.1}}, {"quantity": "saddle's energy from the gas, for a later part of the step", "definition": "The energy of the saddle less that of the reactants apart. It's negative where the saddle lies below the gas's level.", "eV": {"r²SCAN+rVV10": 0.12, "HSE06-D3(BJ)": 0.41, "rev-vdW-DF2": 0.22, "RPBE": 1.09, "ωB97M-V": 0.4}, "agreement": "The slab's 4 methods with dispersion agree on the sign, and span 0.29 eV, or 242% of r²SCAN+rVV10's value. RPBE, without dispersion, has the same sign as r²SCAN+rVV10.", "zero_point_term_to_add_eV": {"r²SCAN+rVV10": 0.08}}, {"quantity": "reverse barrier, for a part of the step", "definition": "The energy of the saddle less that of the path's end.", "eV": {"r²SCAN+rVV10": 1.23, "HSE06-D3(BJ)": 1.24, "rev-vdW-DF2": 1.14, "RPBE": 1.23, "ωB97M-V": 1.49}, "agreement": "The slab's 4 methods with dispersion span 0.35 eV, or 28% of r²SCAN+rVV10's value.", "zero_point_term_to_add_eV": {"r²SCAN+rVV10": 0.0}}, {"quantity": "adsorption energy", "definition": "The energy of the adsorbed complex less that of the reactants apart. It's negative where the gas binds, before it reacts. Only places near the reacting sites were searched.", "eV": {"r²SCAN+rVV10": -0.9, "HSE06-D3(BJ)": -0.78, "rev-vdW-DF2": -0.78, "RPBE": -0.04, "ωB97M-V": -0.85}, "agreement": "The slab's 4 methods with dispersion agree on the sign, and span 0.12 eV, or 13% of r²SCAN+rVV10's value. RPBE, without dispersion, has the same sign as r²SCAN+rVV10.", "zero_point_term_to_add_eV": {"r²SCAN+rVV10": 0.18}}, {"quantity": "reaction energy", "definition": "The energy of the products apart less that of the reactants apart. It's negative where the step releases energy. The surface after was relaxed from this path's end, and may not be in its lowest form.", "eV": {"r²SCAN+rVV10": -0.76, "HSE06-D3(BJ)": -0.53, "rev-vdW-DF2": -0.63, "RPBE": -0.24, "ωB97M-V": -0.73}, "agreement": "The slab's 4 methods with dispersion agree on the sign, and span 0.23 eV, or 30% of r²SCAN+rVV10's value. RPBE, without dispersion, has the same sign as r²SCAN+rVV10.", "zero_point_term_to_add_eV": {"r²SCAN+rVV10": 0.01}}, {"quantity": "reaction energy before anything leaves", "definition": "The energy of the path's end less that of the reactants apart.", "eV": {"r²SCAN+rVV10": -1.11, "HSE06-D3(BJ)": -0.84, "rev-vdW-DF2": -0.92, "RPBE": -0.14, "ωB97M-V": -1.1}, "agreement": "The slab's 4 methods with dispersion agree on the sign, and span 0.27 eV, or 24% of r²SCAN+rVV10's value. RPBE, without dispersion, has the same sign as r²SCAN+rVV10.", "zero_point_term_to_add_eV": {"r²SCAN+rVV10": 0.08}}, {"quantity": "desorption energy of what leaves", "definition": "The energy of the products apart less that of the path's end. It includes the surface's relaxation afterwards, and no barrier to it was searched for.", "eV": {"r²SCAN+rVV10": 0.35, "HSE06-D3(BJ)": 0.31, "rev-vdW-DF2": 0.29, "RPBE": -0.1, "ωB97M-V": 0.37}, "agreement": "The slab's 4 methods with dispersion agree on the sign, and span 0.08 eV, or 23% of r²SCAN+rVV10's value. RPBE, without dispersion, has the opposite sign to r²SCAN+rVV10.", "zero_point_term_to_add_eV": {"r²SCAN+rVV10": -0.06}}], "notes": ["A separate search over sites and conformers found no product of this equation alone that lies more than 0.05 eV below this path's.", "No rate is given, since the barrier or the vibrations that were calculated don't support one.", "HSE06-D3(BJ)'s values are less sure, since the program warned of the saddle (dispersion reference change)."], "states": {"about": "All of these are r²SCAN+rVV10's, unless a key names another method. An atom's number is its place in the cell, and a bonded neighbour is any atom within about 1.3 times the sum of the covalent radii, which at a saddle can be a mere contact. Energies count from the surface before the step, with any arriving gas far away. An imaginary wavenumber is from DFT's curvature along a direction that the optimiser's model gave, so its size is a lower limit. Stiff vibrations are the harmonic ones above 1300 cm⁻¹, of the atoms around the reacting bonds alone. Bader's charges are left out where their basins were doubtful, and on a slab with covalent bonds between like atoms, where their signs can mislead. Löwdin's are on another scale, and are too positive by the electrons that their orbitals miss, as their mean shows. A slab's gap and edges are those of the whole thin slab at its k-points, surface states and underside included, so they aren't the material's own. Those points omit Γ, so they can overstate even the slab's gap, and serve only to compare states. Where a molecule has no bound empty level, its LUMO is a state of its box. The dipole is the whole cell's, and is positive where its positive end is on top.", "in_order": [{"state": "the surface before the step", "is": "a minimum", "lengths_Å": {"Si49–Ge41": 2.38}, "stiff_vibrations_per_cm": [2160, 2168], "bonded_neighbours_Å": {"Ge41": "Si49 2.38, Si50 2.39, Si37 2.40, Si34 2.41", "Si49": "F80 1.61, Ge48 2.38, Ge41 2.38, Si52 2.41"}, "loewdin_charges_e": {"Ge41": -0.14, "Si49": 0.75, "mean of all atoms": 0.04}, "gap_eV": {"r²SCAN+rVV10": 1.65, "HSE06-D3(BJ)": 2.08}, "band_edges_from_the_vacuum_eV": {"r²SCAN+rVV10": {"highest_filled": -5.38, "lowest_empty": -3.73}, "HSE06-D3(BJ)": {"highest_filled": -5.64, "lowest_empty": -3.56}}, "dipole_e_Å": -0.08}, {"state": "the first arriving gas", "is": "a molecule of HF", "lengths_Å": {"F81–H82": 0.92}, "stiff_vibrations_per_cm": [4095], "bonded_neighbours_Å": {"F81": "H82 0.92", "H82": "F81 0.92"}, "loewdin_charges_e": {"F81": -0.46, "H82": 0.53, "mean of all atoms": 0.04}, "homo_lumo_gap_eV": {"r²SCAN+rVV10": 9.73, "HSE06-D3(BJ)": 10.74}}, {"state": "the second arriving gas", "is": "a molecule of H₂O", "lengths_Å": {"O83–H84": 0.96}, "stiff_vibrations_per_cm": [1643, 3811, 3912], "bonded_neighbours_Å": {"O83": "H84 0.96, H85 0.96", "H84": "O83 0.96"}, "loewdin_charges_e": {"O83": -0.73, "H84": 0.43, "mean of all atoms": 0.04}, "homo_lumo_gap_eV": {"r²SCAN+rVV10": 7.22, "HSE06-D3(BJ)": 7.97}}, {"state": "the adsorbed complex", "is": "a minimum off the path, the lowest that was found with the gas whole, which may lie at another site", "energy_eV": -0.9, "lengths_Å": {"O83–H82": 1.49, "F81–H82": 0.98, "O83–H84": 0.97, "H85–F80": 1.86, "F81–Si50": 2.77}, "stiff_vibrations_per_cm": [1648, 2161, 2181, 2857, 3665, 3750], "bonded_neighbours_Å": {"Si50": "H73 1.49, Si42 2.35, Si53 2.39, Ge41 2.40", "F80": "Si49 1.64", "F81": "H82 0.98", "H82": "F81 0.98", "O83": "H84 0.97, H85 0.97", "H84": "O83 0.97", "H85": "O83 0.97"}, "loewdin_charges_e": {"Si50": 0.22, "F80": -0.48, "F81": -0.48, "H82": 0.45, "O83": -0.65, "H84": 0.42, "H85": 0.42, "mean of all atoms": 0.04}, "gap_eV": {"r²SCAN+rVV10": 1.64, "HSE06-D3(BJ)": 2.07}, "dipole_e_Å": 0.01}, {"state": "the path's start", "is": "a minimum", "energy_eV": -0.1, "lengths_Å": {"Si49–F81": 1.75, "O83–H82": 1.07, "Ge41–H84": 3.52, "F81–H82": 1.32, "O83–H84": 0.98, "Si49–Ge41": 2.57}}, {"state": "the saddle", "is": "a saddle", "energy_eV": 0.12, "lengths_Å": {"Si49–F81": 1.65, "O83–H82": 0.98, "Ge41–H84": 1.92, "F81–H82": 1.69, "O83–H84": 1.14, "Si49–Ge41": 3.14}, "angles_deg": {"H82–F81–Si49": 128, "Ge41–Si49–F81": 81, "F81–H82–O83": 135, "H84–O83–H82": 99, "O83–H84–Ge41": 163, "Si49–Ge41–H84": 67}, "imaginary_wavenumber_per_cm": 178, "stiff_vibrations_per_cm": [1536, 1574, 2140, 2152, 3268, 3487], "bonded_neighbours_Å": {"Ge41": "H84 1.92, Si37 2.40, Si50 2.40, Si34 2.42", "Si49": "F80 1.63, F81 1.65, Si52 2.37, Ge48 2.44", "F81": "Si49 1.65", "H82": "O83 0.98", "O83": "H82 0.98, H85 0.99, H84 1.14", "H84": "O83 1.14, Ge41 1.92"}, "loewdin_charges_e": {"Ge41": -0.35, "Si49": 1.1, "F81": -0.48, "H82": 0.45, "O83": -0.5, "H84": 0.29, "mean of all atoms": 0.04}, "gap_eV": {"r²SCAN+rVV10": 1.41, "HSE06-D3(BJ)": 1.8}, "dipole_e_Å": 0.16}, {"state": "the path's end", "is": "a minimum", "energy_eV": -1.11, "lengths_Å": {"Si49–F81": 1.62, "O83–H82": 0.97, "Ge41–H84": 1.54, "F81–H82": 1.88, "O83–H84": 2.98, "Si49–Ge41": 3.53}, "stiff_vibrations_per_cm": [1631, 2000, 2154, 2194, 3745, 3866], "bonded_neighbours_Å": {"Ge41": "H84 1.54, Si37 2.37, Si50 2.38, Si34 2.38", "Si49": "F80 1.62, F81 1.62, Si52 2.38, Ge48 2.44", "F81": "Si49 1.62", "H82": "O83 0.97", "O83": "H85 0.96, H82 0.97", "H84": "Ge41 1.54"}, "loewdin_charges_e": {"Ge41": 0.05, "Si49": 1.19, "F81": -0.47, "H82": 0.41, "O83": -0.72, "H84": -0.07, "mean of all atoms": 0.04}, "gap_eV": {"r²SCAN+rVV10": 1.74, "HSE06-D3(BJ)": 2.18}, "dipole_e_Å": 0.01}, {"state": "the surface after the step", "is": "a minimum", "lengths_Å": {"Si49–F81": 1.6, "Ge41–H84": 1.54, "Si49–Ge41": 3.53}, "stiff_vibrations_per_cm": [2033, 2155, 2180], "bonded_neighbours_Å": {"Ge41": "H84 1.54, Si37 2.37, Si34 2.38, Si50 2.38", "Si49": "F81 1.60, F80 1.61, Si52 2.38, Ge48 2.45", "F81": "Si49 1.60", "H84": "Ge41 1.54"}, "loewdin_charges_e": {"Ge41": 0.03, "Si49": 1.22, "F81": -0.47, "H84": -0.06, "mean of all atoms": 0.04}, "gap_eV": {"r²SCAN+rVV10": 1.74, "HSE06-D3(BJ)": 2.18}, "band_edges_from_the_vacuum_eV": {"r²SCAN+rVV10": {"highest_filled": -5.54, "lowest_empty": -3.8}, "HSE06-D3(BJ)": {"highest_filled": -5.81, "lowest_empty": -3.63}}, "dipole_e_Å": -0.18}, {"state": "the leaving gas", "is": "a molecule of H₂O", "lengths_Å": {"O83–H82": 0.96}, "stiff_vibrations_per_cm": [1641, 3812, 3915], "bonded_neighbours_Å": {"H82": "O83 0.96", "O83": "H82 0.96, H85 0.96"}, "loewdin_charges_e": {"H82": 0.43, "O83": -0.73, "mean of all atoms": 0.04}, "homo_lumo_gap_eV": {"r²SCAN+rVV10": 7.22, "HSE06-D3(BJ)": 7.97}}]}, "structures": {"about": "Positions in Å of the reacting groups and the atoms that hold them, with the vacuum along +z. The minima and saddles are r²SCAN+rVV10's. The slab is periodic in its plane, so two bonded atoms may be printed a cell apart.", "the path's start": "Si34 2.74 8.13 12.48; Si37 5.42 5.42 12.26; Ge41 4.06 6.60 13.84; Ge48 1.41 4.03 13.81; Si49 3.18 4.69 15.33; Si50 5.94 7.63 14.93; Si52 5.05 3.19 14.98; F80 2.63 3.66 16.51; F81 3.08 5.92 16.57; H82 2.73 7.19 16.59; O83 2.36 8.18 16.76; H84 2.85 8.86 16.25; H85 1.40 8.26 16.48", "the saddle": "Si34 2.77 8.17 12.43; Si37 5.37 5.41 12.30; Ge41 4.04 6.67 13.84; Ge48 1.44 3.99 13.88; Si49 3.18 4.19 15.57; Si50 5.95 7.66 14.92; Si52 5.15 3.02 14.99; F80 2.63 3.04 16.59; F81 3.27 5.33 16.76; H82 2.50 6.83 16.83; O83 2.41 7.60 16.23; H84 2.85 7.15 15.28; H85 1.46 7.85 16.11", "the path's end": "Si34 2.69 8.23 12.42; Si37 5.45 5.41 12.21; Ge41 4.20 6.85 13.63; Ge48 1.40 3.96 13.89; Si49 3.09 4.17 15.64; Si50 5.98 7.65 14.99; Si52 5.09 3.05 15.00; F80 2.57 3.11 16.74; F81 3.21 5.45 16.62; H82 2.85 7.30 16.49; O83 2.75 8.20 16.16; H84 3.28 5.86 14.38; H85 2.33 8.69 16.87"}, "notes_on_the_results": {"doubts": ["The path's start lies 0.81 eV above the adsorbed complex. No path up to it was converged, so a higher saddle may lie there.", "At the path's start F81–H82 parted already. No saddle was located for that, and one may lie higher."]}, "run_times": ["r²SCAN+rVV10 relaxation, with the learned potential PET-MAD choosing the steps, 9 runs (80 to 85 atoms): 47 to 193 s each on 16 vCPUs (AMD EPYC, AMD EPYC 9755, Intel Xeon, Intel Xeon 6975P-C).", "r²SCAN+rVV10 single point, with a search for lower electronic states, 12 runs (80 to 85 atoms): 53 to 236 s each on 16 vCPUs (AMD EPYC, Intel Xeon).", "search for the step's paths with the learned potential PET-MAD and D3(BJ) (85 atoms): 1,014 s on 16 vCPUs (Intel Xeon).", "starts for a second search with the learned potential PET-MAD and D3(BJ) (85 atoms): 269 s on 8 vCPUs (AMD EPYC).", "searches for saddles and their ends with a learned potential, and not DFT (85 atoms): 67 s on one shared H100.", "single points on a second search's paths with the learned potential PET-MAD and D3(BJ) (85 atoms): 122 s on 4 vCPUs (AMD EPYC).", "r²SCAN+rVV10 relaxation of a molecule in the DFT code, with the learned potential PET-MAD choosing the steps, 3 runs (2 to 3 atoms): 11 to 21 s each on 8 vCPUs (AMD EPYC, Intel Xeon).", "r²SCAN+rVV10 single point of a molecule in the DFT code, with a search for lower electronic states, 3 runs (2 to 3 atoms): 12 to 28 s each on 8 vCPUs (AMD EPYC, Intel Xeon).", "r²SCAN+rVV10 search for saddles and their ends in the DFT code, with the learned potential PET-MAD choosing the steps (85 atoms): 1,099 s on 16 vCPUs (AMD EPYC).", "search for the lowest product with the learned potential PET-MAD and D3(BJ), 2 runs (82 to 85 atoms): 194 to 212 s each on 16 vCPUs (AMD EPYC).", "first guesses at the step's saddles with the learned potential PET-MAD and D3(BJ) (82 atoms): 309 s on 16 vCPUs (AMD EPYC).", "relaxations with a learned potential, and not DFT (82 atoms): 9 s on one shared H100.", "checks of the proposed structures with the learned potential PET-MAD and D3(BJ) (82 atoms): 17 s on 8 vCPUs (AMD EPYC).", "rev-vdW-DF2 single point of a molecule in the DFT code, with a search for lower electronic states, 3 runs (2 to 3 atoms): 9 to 48 s each on 8 vCPUs (AMD EPYC, Intel Xeon).", "RPBE single point of a molecule in the DFT code, with a search for lower electronic states, 3 runs (2 to 3 atoms): 6 to 13 s each on 8 vCPUs (AMD EPYC, Intel Xeon).", "HSE06-D3(BJ) single point of a molecule in the DFT code, with a search for lower electronic states, 3 runs (2 to 3 atoms): 12 to 17 s each on 8 vCPUs (AMD EPYC, Intel Xeon).", "ωB97M-V single point of a molecule in the DFT code, with a search for lower electronic states, 3 runs (2 to 3 atoms): 30 to 52 s each on 8 vCPUs (AMD EPYC, Intel Xeon).", "rev-vdW-DF2 single point, with a search for lower electronic states (80 atoms): 74 s on 16 vCPUs (Intel Xeon).", "RPBE single point, with a search for lower electronic states (80 atoms): 53 s on 16 vCPUs (AMD EPYC).", "HSE06-D3(BJ) single point, with a search for lower electronic states (80 atoms): 15 s on one H200.", "ωB97M-V single point, with a search for lower electronic states (80 atoms): 34 s on one H200.", "rev-vdW-DF2 single points on 4 structures in the DFT code, with a search for lower electronic states (85 atoms): 669 s on 16 vCPUs (Intel Xeon).", "RPBE single points on 4 structures in the DFT code, with a search for lower electronic states (85 atoms): 185 s on 16 vCPUs (Intel Xeon).", "HSE06-D3(BJ) single points on 4 structures in the DFT code, with a search for lower electronic states (85 atoms): 1,776 s on 16 vCPUs (Intel Xeon).", "ωB97M-V single points on 4 structures in the DFT code, with a search for lower electronic states (85 atoms): 5,922 s on 16 vCPUs (Intel Xeon).", "r²SCAN+rVV10 force constants by finite differences in the DFT code, 5 runs (80 to 85 atoms): 767 to 1,564 s each on 16 vCPUs (Intel Xeon).", "r²SCAN+rVV10 force constants by finite differences in the DFT code, 3 runs (2 to 3 atoms): 25 to 63 s each on 8 vCPUs (AMD EPYC, Intel Xeon)."]}